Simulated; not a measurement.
{"series": "Mo(CO)6*, on the clean faces of conductors", "what_changes": "the face", "about": "These values are gathered from the members' own records, and the series may have further members that aren't given here. A pair of members is compared in the methods that have both. The methods disagree on it if two put it in opposite orders, each by more than any stated margin, and it's otherwise too close to tell if one is within that margin. Signs are counted likewise. A percentage is null where the mean size is within the margin. Agreement between methods doesn't show that they're right.", "quantities": [{"quantity": "the energy of Mo(CO)6(g) → Mo(CO)6*, in eV", "methods_and_checks": ["Plane-wave PAW DFT. rev-vdW-DF2 made the structures and vibrations, from starts that learned potentials proposed, and r²SCAN+rVV10, optB88-vdW and RPBE are single points on those structures. optB88-vdW is close kin to rev-vdW-DF2, so their agreement shows little, and RPBE has no dispersion, so it binds large fragments too weakly. A star marks what is adsorbed. Each fragment is alone in its cell on a clean face, where a film that grows is crowded and rough. Energies are electronic, with no zero-point energy unless they say so. Against 9 binding energies of H, O and small molecules on Ru, Rh and Ir, derived from measurements, the mean absolute error was 0.33 eV (29% of the mean size) in rev-vdW-DF2, 0.49 (43%) in r²SCAN+rVV10, 0.33 (29%) in optB88-vdW and 0.29 (25%) in RPBE. In rev-vdW-DF2, all of them were too strong. RPBE's error is mostly that of NH₃ and two alkanes, which it binds too weakly or not at all. In rev-vdW-DF2, 7 differences between them of over 0.2 eV (0.61 on average) were 25% off, and 100% had the right sign. So rev-vdW-DF2 missed our pass mark (0.2 eV and 25%, with differences under 50% off and 85% right in sign). Trends between faces are barely tested. No measured case had a halogen, a precursor or a large ligand, or was on Mo or a compound. In all 26 whole reactions that were checked against tabulated enthalpies (of metal halides, carbonyls and RuO₄), all four methods put the way from the gaseous precursor to the film too far uphill, by a mean 1.6 to 1.9 eV a molecule (47% to 57% of the mean size). Their spread doesn't show this error, and how it's shared among the steps is unknown."], "members": [{"member": "Mo(110)", "rev-vdW-DF2": -4.69, "r²SCAN+rVV10": -5.26, "optB88-vdW": -4.4, "RPBE": -2.05}, {"member": "Mo(111)", "rev-vdW-DF2": -4.41, "r²SCAN+rVV10": -5.01, "optB88-vdW": -4.12, "RPBE": -1.82}, {"member": "Mo(321)", "note": "In DFT 2 of its 4 starts didn't stay whole, and the lowest of those became Mo(CO)4* + 2 CO*, so this minimum may be a high and short-lived one, whose energy is no guide to how strongly the face binds it.", "rev-vdW-DF2": -5.35, "r²SCAN+rVV10": -5.97, "optB88-vdW": -4.94, "RPBE": -2.4}, {"member": "Mo₃Si(110)", "rev-vdW-DF2": -0.39, "r²SCAN+rVV10": -0.51, "optB88-vdW": -0.53, "RPBE": 0.34}, {"member": "Mo₅Si₃(110)", "rev-vdW-DF2": -0.36, "r²SCAN+rVV10": -0.42, "optB88-vdW": -0.5, "RPBE": 0.19}, {"member": "hexagonal MoSi₂(10-11)", "rev-vdW-DF2": -0.4, "r²SCAN+rVV10": -0.46, "optB88-vdW": -0.55, "RPBE": 0.21}, {"member": "tetragonal MoSi₂(110)", "rev-vdW-DF2": -1.15, "r²SCAN+rVV10": -1.25, "optB88-vdW": -1.17, "RPBE": 0.68}, {"member": "tetragonal MoSi₂(112)", "note": "In DFT 1 of its 4 starts didn't stay whole, and the lowest of those became Mo(CO)5* + CO*, so this minimum may be a high and short-lived one, whose energy is no guide to how strongly the face binds it.", "rev-vdW-DF2": -0.54, "r²SCAN+rVV10": -0.63, "optB88-vdW": -0.64, "RPBE": 1.01}, {"member": "β-Mo₂N(001)", "rev-vdW-DF2": -3.51, "r²SCAN+rVV10": -4.1, "optB88-vdW": -3.45, "RPBE": -0.92}], "agreement": {"margin": 0.05, "all methods but RPBE": {"on_each_member's_sign": {"agree": 9, "disagree": 0}, "on_each_pair's_order": {"agree": 33, "disagree": 0, "too_close_to_tell": 3}}, "all methods": {"on_each_member's_sign": {"agree": 4, "disagree": 5}, "on_each_pair's_order": {"agree": 27, "disagree": 7, "too_close_to_tell": 2}}, "r²SCAN+rVV10 against rev-vdW-DF2": {"on_each_member's_sign": {"agree": 9, "disagree": 0}, "on_each_pair's_order": {"agree": 33, "disagree": 0, "too_close_to_tell": 3}, "mean_difference": -0.312, "mean_absolute_difference_as_percent_of_the_mean_size": 13.5, "mean_absolute_difference_in_changes_between_members_as_percent_of_their_mean_size": 12.2}, "optB88-vdW against rev-vdW-DF2": {"on_each_member's_sign": {"agree": 9, "disagree": 0}, "on_each_pair's_order": {"agree": 33, "disagree": 0, "too_close_to_tell": 3}, "mean_difference": 0.0556, "mean_absolute_difference_as_percent_of_the_mean_size": 7.7, "mean_absolute_difference_in_changes_between_members_as_percent_of_their_mean_size": 10.4}, "RPBE against rev-vdW-DF2": {"on_each_member's_sign": {"agree": 4, "disagree": 5}, "on_each_pair's_order": {"agree": 27, "disagree": 6, "too_close_to_tell": 3}, "mean_difference": 1.78, "mean_absolute_difference_as_percent_of_the_mean_size": 77.1, "mean_absolute_difference_in_changes_between_members_as_percent_of_their_mean_size": 46.6}}}]}